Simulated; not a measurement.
{"material": "amorphous Y₀.₆B₀.₄O₁.₅ on 4H-SiC", "family": "amorphous insulators on GaN and silicon carbide", "design": {"channel": "4H-SiC", "host": "Y", "guest": "B", "share": 0.4, "nitrogen": 0}, "what": "one cell of amorphous Y₀.₆B₀.₄O₁.₅", "formula": "Y26B18O66", "method": "Quenched from the melt with the learned potential PET-MAD, which also gave the vibrations, and relaxed with its cell in r²SCAN (our DFT code). The gap with vibrations is from one snapshot, so its difference from the gap at rest is noisy. A gap is at Γ. It passes over one filled level for every 20 anions, and up to as many empty ones that are spread over fewer than ten atoms. The optical permittivity is from r²SCAN in VASP.", "check_against_measurements": {"summary": "Barriers for holes were compared with 18 photoemission values from three groups, mostly of simple oxides on GaN. A change of insulator within one group's values was 0.63 eV off, against 1.03 eV for predicting no change, but among the metal oxides alone it was hardly better than predicting no change. Barriers for electrons failed the same check (1.6 eV off, no better than no change), and oxynitrides, the interface's own dipole and the other properties are unchecked.", "properties": {"barrier for holes": {"bar": "missed, with an error in a change of 0.63 eV, where 0.5 was allowed and predicting no change gives 1.03", "least_change_taken_as_resolved": "0.65 eV"}}, "failed": {"barrier for electrons": "an error in a change of 1.63 eV, against a bar of 0.50 and 1.60 for predicting no change"}}, "known_limit": "Against 12 measured cases on GaN and SiC, ten of this method's conduction edges were within about 0.8 eV, as often high as low. MgO's was about 3 eV too low, and that of an oxide of Al and Ti 1.5 eV too high. So a change in the barrier for electrons between insulators was no better than predicting none.", "caveats": ["By our own rule, a cell is partly crystallised if its cations' strongest Bragg peak is over half a perfect crystal's. Glassy ones have 0.15 to 0.4 of it, and some lie between.", "The hybrid's gaps of these glasses can miss those of real films by about 2 eV either way. Silica's is 9.9 eV against a measured 8.9 (Afanas'ev and Stesmans, 2000), and MgO's barriers on GaN are 2.3 eV for holes and 0.1 for electrons, against a measured 1.2 and 2.8 (Supardan and colleagues, 2019)."], "quench_ps": 13.8, "partly_crystallised": false, "density_g_cm3": 4.094, "optical_permittivity_zz": 3.223, "gap_ev": {"r2scan": 4.662, "hse06": 5.749, "dielectric_dependent_pbe0": 7.065, "dielectric_dependent_pbe0_with_vibrations": 6.724}, "cations": {"B": {"anions_around": 3.111, "median_bond_angstrom": 1.373}, "Y": {"anions_around": 6.692, "median_bond_angstrom": 2.318}}, "largest_force_left_ev_angstrom": 0.06, "structure_from_learned_potential": {"lattice_angstrom": [[11.361, 0.0, 0.0], [0.0, 11.361, 0.0], [0.0, 0.0, 11.361]], "sites_fractional": [["B", 0.4109, 0.6971, 0.3567], ["O", 0.9189, 0.7712, 0.4635], ["O", 0.2444, 0.6508, 0.061], ["B", 0.1506, 0.0766, 0.1744], ["O", 0.4269, 0.4876, 0.9386], ["O", 0.6636, 0.1545, 0.9334], ["O", 0.9234, 0.22, 0.6303], ["Y", 0.6884, 0.7598, 0.2223], ["O", 0.0395, 0.4285, 0.2972], ["O", 0.73, 0.4067, 0.8942], ["O", 0.4514, 0.2339, 0.7971], ["O", 0.9125, 0.0136, 0.6105], ["O", 0.7194, 0.7021, 0.6593], ["O", 0.6175, 0.1638, 0.636], ["Y", 0.5491, 0.3309, 0.9464], ["B", 0.7526, 0.5387, 0.3379], ["Y", 0.5136, 0.9337, 0.3789], ["O", 0.19, 0.9292, 0.6459], ["B", 0.9369, 0.3709, 0.2926], ["Y", 0.0713, 0.9539, 0.8031], ["O", 0.1216, 0.1544, 0.4544], ["B", 0.1501, 0.193, 0.3442], ["Y", 0.2989, 0.1704, 0.9205], ["O", 0.4419, 0.1988, 0.042], ["Y", 0.8222, 0.3909, 0.5709], ["O", 0.1707, 0.6385, 0.2531], ["O", 0.3761, 0.7983, 0.4213], ["O", 0.0712, 0.1448, 0.255], ["O", 0.3704, 0.9928, 0.8479], ["Y", 0.0434, 0.5896, 0.6846], ["Y", 0.3465, 0.4255, 0.3202], ["O", 0.4497, 0.7131, 0.2447], ["O", 0.2275, 0.4631, 0.1447], ["O", 0.7729, 0.5472, 0.453], ["B", 0.3198, 0.9093, 0.9187], ["B", 0.9325, 0.8438, 0.3669], ["O", 0.8719, 0.9486, 0.3695], ["Y", 0.0948, 0.3134, 0.118], ["O", 0.8822, 0.3582, 0.1851], ["O", 0.4406, 0.6645, 0.653], ["O", 0.7085, 0.9263, 0.7452], ["Y", 0.798, 0.4934, 0.0691], ["B", 0.2098, 0.5811, 0.1565], ["O", 0.5849, 0.9126, 0.2084], ["O", 0.5766, 0.9374, 0.9581], ["B", 0.9114, 0.1106, 0.6821], ["Y", 0.4496, 0.6294, 0.0653], ["Y", 0.2407, 0.1097, 0.5968], ["Y", 0.5727, 0.073, 0.1059], ["O", 0.9837, 0.7631, 0.807], ["B", 0.0101, 0.6947, 0.905], ["O", 0.7484, 0.1315, 0.1638], ["O", 0.1946, 0.9752, 0.2108], ["Y", 0.8425, 0.1252, 0.9943], ["Y", 0.2737, 0.7707, 0.5838], ["B", 0.9045, 0.8395, 0.0274], ["O", 0.2604, 0.6426, 0.7517], ["Y", 0.4917, 0.313, 0.6221], ["O", 0.2021, 0.9, 0.9398], ["O", 0.3613, 0.4709, 0.685], ["O", 0.061, 0.5881, 0.8954], ["O", 0.6308, 0.4358, 0.6116], ["O", 0.6337, 0.5868, 0.1263], ["O", 0.6461, 0.3758, 0.1224], ["O", 0.1821, 0.3299, 0.9387], ["O", 0.2325, 0.2658, 0.3052], ["O", 0.9556, 0.2757, 0.9826], ["O", 0.8817, 0.3109, 0.3832], ["O", 0.1576, 0.4259, 0.7217], ["O", 0.9953, 0.8019, 0.2726], ["O", 0.3942, 0.8318, 0.9811], ["O", 0.7325, 0.1826, 0.4647], ["Y", 0.6009, 0.6139, 0.5399], ["O", 0.5661, 0.7306, 0.9389], ["Y", 0.1402, 0.8099, 0.1422], ["Y", 0.7035, 0.2659, 0.2831], ["Y", 0.0302, 0.2862, 0.8087], ["O", 0.823, 0.5938, 0.2563], ["O", 0.4662, 0.2981, 0.4174], ["Y", 0.0124, 0.6109, 0.3895], ["Y", 0.5751, 0.0554, 0.7981], ["O", 0.1361, 0.6655, 0.532], ["O", 0.1577, 0.1367, 0.7725], ["O", 0.9751, 0.4963, 0.5421], ["O", 0.9221, 0.1014, 0.8026], ["O", 0.4706, 0.4682, 0.1904], ["O", 0.4015, 0.1014, 0.4707], ["O", 0.6391, 0.0005, 0.5091], ["B", 0.3593, 0.5947, 0.7017], ["B", 0.6625, 0.115, 0.5363], ["O", 0.991, 0.7437, 0.0184], ["O", 0.8894, 0.4419, 0.7566], ["Y", 0.7319, 0.7635, 0.8394], ["O", 0.4105, 0.5893, 0.414], ["B", 0.2595, 0.3981, 0.6664], ["O", 0.6521, 0.4725, 0.3072], ["B", 0.4581, 0.1784, 0.3942], ["B", 0.5939, 0.4761, 0.187], ["Y", 0.2405, 0.5067, 0.9093], ["B", 0.5159, 0.8371, 0.9578], ["O", 0.8201, 0.5889, 0.8929], ["O", 0.9457, 0.948, 0.0001], ["O", 0.6416, 0.7763, 0.4163], ["O", 0.1692, 0.1343, 0.0727], ["B", 0.8094, 0.479, 0.8402], ["O", 0.7939, 0.8055, 0.0512], ["O", 0.5241, 0.133, 0.3023], ["Y", 0.7694, 0.8615, 0.5599], ["Y", 0.9253, 0.1169, 0.4372], ["O", 0.2837, 0.3035, 0.601]]}, "structure_after_r2scan": {"lattice_angstrom": [[11.291, 0.416, 0.335], [0.416, 11.419, 0.011], [0.335, 0.011, 11.231]], "sites_fractional": [["B", 0.3303, 0.7134, 0.347], ["O", 0.8618, 0.7754, 0.3308], ["O", 0.2377, 0.6314, 0.0513], ["B", 0.1593, 0.0831, 0.1759], ["O", 0.4295, 0.4863, 0.9408], ["O", 0.6745, 0.1482, 0.9417], ["O", 0.9333, 0.2269, 0.6305], ["Y", 0.7055, 0.7429, 0.2154], ["O", 0.0066, 0.4163, 0.2777], ["O", 0.7232, 0.4052, 0.8963], ["O", 0.4661, 0.2371, 0.8024], ["O", 0.9344, 0.0218, 0.6386], ["O", 0.7874, 0.6894, 0.6623], ["O", 0.6133, 0.1341, 0.6217], ["Y", 0.5495, 0.3221, 0.9585], ["B", 0.7502, 0.5214, 0.3348], ["Y", 0.5122, 0.9051, 0.3918], ["O", 0.1835, 0.9347, 0.6533], ["B", 0.9189, 0.3422, 0.2914], ["Y", 0.0627, 0.9707, 0.8212], ["O", 0.1448, 0.155, 0.4652], ["B", 0.1672, 0.1933, 0.3523], ["Y", 0.3081, 0.1731, 0.9203], ["O", 0.4427, 0.1849, 0.047], ["Y", 0.8377, 0.3936, 0.5725], ["O", 0.1108, 0.6561, 0.2285], ["O", 0.3389, 0.815, 0.4151], ["O", 0.086, 0.1522, 0.2687], ["O", 0.3883, 0.9956, 0.8357], ["Y", 0.9885, 0.605, 0.6917], ["Y", 0.3337, 0.4262, 0.3421], ["O", 0.3451, 0.7209, 0.2261], ["O", 0.2222, 0.4717, 0.185], ["O", 0.7867, 0.5432, 0.4447], ["B", 0.3338, 0.9152, 0.9062], ["B", 0.9269, 0.8695, 0.3032], ["O", 0.9481, 0.9394, 0.3965], ["Y", 0.113, 0.3266, 0.1236], ["O", 0.8609, 0.3042, 0.1969], ["O", 0.4485, 0.6588, 0.631], ["O", 0.7349, 0.9185, 0.7451], ["Y", 0.803, 0.457, 0.0721], ["B", 0.1884, 0.5856, 0.1583], ["O", 0.5682, 0.8832, 0.2088], ["O", 0.5879, 0.9233, 0.9535], ["B", 0.9222, 0.1278, 0.6975], ["Y", 0.4467, 0.6183, 0.0742], ["Y", 0.2556, 0.1019, 0.6119], ["Y", 0.576, 0.0523, 0.1134], ["O", 0.9705, 0.7843, 0.8149], ["B", 0.0223, 0.7194, 0.9072], ["O", 0.741, 0.1073, 0.1733], ["O", 0.2153, 0.983, 0.2046], ["Y", 0.8482, 0.1508, 0.018], ["Y", 0.2053, 0.7753, 0.5586], ["B", 0.9286, 0.8688, 0.0651], ["O", 0.2468, 0.6526, 0.707], ["Y", 0.5072, 0.3099, 0.624], ["O", 0.2153, 0.913, 0.9324], ["O", 0.36, 0.475, 0.6622], ["O", 0.0648, 0.6079, 0.8837], ["O", 0.6423, 0.433, 0.6093], ["O", 0.6286, 0.5723, 0.1391], ["O", 0.6389, 0.3606, 0.1344], ["O", 0.1972, 0.3468, 0.9398], ["O", 0.2443, 0.2662, 0.3071], ["O", 0.957, 0.3268, 0.9927], ["O", 0.8784, 0.2989, 0.399], ["O", 0.1567, 0.4352, 0.7166], ["O", 0.9744, 0.8896, 0.1882], ["O", 0.4018, 0.83, 0.9711], ["O", 0.7505, 0.1339, 0.4579], ["Y", 0.634, 0.6275, 0.5644], ["O", 0.5847, 0.7198, 0.9634], ["Y", 0.1794, 0.8189, 0.1258], ["Y", 0.6899, 0.2413, 0.3011], ["Y", 0.0409, 0.305, 0.8161], ["O", 0.82, 0.5627, 0.2422], ["O", 0.4822, 0.2811, 0.4219], ["Y", 0.9771, 0.6025, 0.3781], ["Y", 0.5942, 0.0531, 0.8027], ["O", 0.0215, 0.7328, 0.541], ["O", 0.1638, 0.1451, 0.7866], ["O", 0.9914, 0.4949, 0.5363], ["O", 0.9254, 0.1361, 0.8186], ["O", 0.4668, 0.4742, 0.2189], ["O", 0.4123, 0.0887, 0.483], ["O", 0.6638, 0.9558, 0.5085], ["B", 0.355, 0.6014, 0.6644], ["B", 0.6744, 0.0727, 0.5295], ["O", 0.0267, 0.7746, 0.0151], ["O", 0.8854, 0.4439, 0.7562], ["Y", 0.7601, 0.7796, 0.8727], ["O", 0.2942, 0.6149, 0.4092], ["B", 0.2606, 0.4009, 0.6575], ["O", 0.6534, 0.4569, 0.3211], ["B", 0.4675, 0.1618, 0.4036], ["B", 0.5923, 0.4672, 0.2024], ["Y", 0.2484, 0.5195, 0.883], ["B", 0.5264, 0.8266, 0.9635], ["O", 0.8156, 0.5825, 0.9052], ["O", 0.941, 0.9745, 0.9955], ["O", 0.6143, 0.7346, 0.4045], ["O", 0.1648, 0.1414, 0.0702], ["B", 0.8014, 0.4795, 0.8465], ["O", 0.8167, 0.8184, 0.0628], ["O", 0.5315, 0.1109, 0.3076], ["Y", 0.837, 0.8586, 0.5755], ["Y", 0.9522, 0.1167, 0.4511], ["O", 0.2953, 0.2989, 0.6033]]}, "run_times": ["r²SCAN and HSE06 on the channel's crystal in our DFT code (8 atoms): 8 s on 16 vCPUs (Intel Xeon).", "melt, quench and vibrations of the glass with PET-MAD, 6 runs (110 atoms): 1,364 to 1,529 s each on 4 vCPUs (Intel Xeon).", "r²SCAN relaxation of the glass in our DFT code, 6 runs (110 atoms): 277 to 984 s each on 16 vCPUs (AMD EPYC, Intel Xeon).", "levels of the glass in our DFT code, once with HSE06 and twice with dielectric-dependent PBE0, 6 runs (110 atoms): 266 to 336 s each on 16 vCPUs (AMD EPYC).", "melt and quench of the insulator on the channel with PET-MAD, 10 runs (280 atoms): 741 to 1,425 s each on 16 vCPUs (AMD EPYC).", "r²SCAN relaxation of the stack in our DFT code, 10 runs (376 atoms): 195 to 433 s each on 16 vCPUs (AMD EPYC, Intel Xeon)."]}